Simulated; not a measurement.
{"formula": "CrFe2As6", "space_group": "P2/m", "property": "relaxed structure and formation energy", "method": {"name": "r²SCAN", "program": "dft", "known_error": "On magnetic metals in our tests, it missed measured formation enthalpies by 0.08 eV per atom and volumes by 2% on average. Its competing phases and elements may have used any of our builds. Put on one zero, their energies agreed within 0.13 meV per atom in nine of ten, but about one magnetic run in fifty ended in another state."}, "notes": ["A learned potential took the relaxation's first steps, and DFT finished it. No distortion of lower symmetry was looked for, except any that an order of spins or orbitals brings, so the crystal may be unstable against one.", "The hull is built from a list of measured and predicted phases of these elements, in the same method. Most of those were relaxed by a learned potential and then loosely by DFT, which in a few left the potential's cell as it was.", "In our tests the cohesive energies of 22 transition metals missed by 0.4 eV per atom on average, and a compound carries its elements' errors in proportion.", "The states at the Fermi level are averaged over about 0.1 eV.", "A label such as Fe1 counts that element's sites, in the structure's order.", "Our list of phases has no other structure of this formula, so none was compared.", "The relaxed crystal is itself among the listed phases, one from the Materials Project.", "r²SCAN puts the magnetic metals Cr, Fe and Co too low in energy beside many of their compounds, so one that has been made can seem unstable, most of all where that element is among its competing phases. In our tests, the formation energies of CoSb, Co₂P, Zr₂Co, HfCo₂, FeGe, FeSi and Cr₃Si lay about 0.1 to 0.2 eV per atom above measured ones, but those of Pt's alloys with Cr or Fe (CrPt₃, FePt, FePt₃ and Fe₃Pt) lay about as far below.", "r²SCAN can give a metal moments that are too large, or that the real one lacks, and can choose the wrong order."], "caution": "Some of these results are doubtful; see the notes after them.", "values": {"formation_energy_eV_per_atom": -0.161, "energy_above_hull_meV_per_atom": 20, "cohesive_energy_eV_per_atom": 3.5, "band_gap_eV": 0.0, "states_at_fermi_level_per_eV_per_atom": 0.27, "unenhanced_sommerfeld_coefficient_mJ_per_K2_per_mol_of_atoms": 0.65, "density_g_per_cm3": 7.06, "volume_Å3_per_atom": 16.03, "magnetic_order": "antiferromagnetic", "kind_of_order_is_decided_in_this_method": true, "net_moment_μB_per_formula_unit": 0.0, "dimensions_of_bonding": 3, "is_polar": false, "nearest_neighbours_Å": {"Fe–As": 2.36, "Cr–As": 2.48}, "neighbours": {"Cr": "6 As (4 at 2.48, 1 at 2.51 and 1 at 2.52 Å) and 2 Cr at 2.95 Å [CrAs₆ octahedron, angles 73 to 107°]", "Fe1, Fe2 and Fe3": "6 As at 2.36 to 2.41 Å [FeAs₆ octahedron, angles 76 to 104°]", "As1 and As4": "3 Fe at 2.36 to 2.41 Å and 1 As at 2.49 to 2.50 Å", "As2 and As3": "2 Fe at 2.37 to 2.38 Å, 1 As at 2.47 to 2.49 Å and 1 Cr at 2.51 to 2.52 Å", "As5 and As6": "1 Fe at 2.39 to 2.40 Å, 1 As at 2.47 Å and 2 Cr at 2.48 Å"}, "shortest_distances_of_other_pairs_Å": {"Fe–Fe": 2.95}, "lowest_mixture_of_other_formulas": [{"formula": "FeAs2", "space_group": "Pnnm", "share_of_atoms": 0.667, "formation_energy_eV_per_atom": -0.134, "structure_is_from": "the Materials Project"}, {"formula": "CrAs2", "space_group": "Pnnm", "share_of_atoms": 0.333, "formation_energy_eV_per_atom": -0.276, "structure_is_by_analogy": true}], "energy_above_that_mixture_meV_per_atom": 20}, "structure": {"cell": {"a": 5.324, "b": 2.953, "c": 18.356, "beta": 90.01}, "sites": [["Cr", "2m", 0.0001, 0, 0.6687], ["Fe", "1a", 0, 0, 0], ["Fe", "1h", 0.5, 0.5, 0.5], ["Fe", "2n", 0.4963, 0.5, 0.8377], ["As", "2m", 0.1799, 0, 0.1183], ["As", "2m", 0.1811, 0, 0.458], ["As", "2m", 0.18, 0, 0.7953], ["As", "2n", 0.3208, 0.5, 0.956], ["As", "2n", 0.3355, 0.5, 0.2834], ["As", "2n", 0.3368, 0.5, 0.6215]], "relaxed_in": "r²SCAN", "before_relaxation": {"source": "a calculated one from the Materials Project", "space_group": "P2/m", "cell": {"a": 5.394, "b": 2.9, "c": 18.309, "beta": 90.05}, "sites": [["Cr", "2m", 0.0001, 0, 0.667], ["Fe", "1a", 0, 0, 0], ["Fe", "1h", 0.5, 0.5, 0.5], ["Fe", "2n", 0.4984, 0.5, 0.8361], ["As", "2m", 0.1794, 0, 0.1193], ["As", "2m", 0.1835, 0, 0.457], ["As", "2m", 0.1839, 0, 0.7915], ["As", "2n", 0.3198, 0.5, 0.9545], ["As", "2n", 0.3321, 0.5, 0.2842], ["As", "2n", 0.3325, 0.5, 0.6187]]}}, "notes_on_the_results": {"notes": ["Through its 6 As, Cr shares edges with 2 Cr, and corners with 8 Fe. Through its 6 As, Fe1 shares edges with 2 Fe, and corners with 8 Fe (Fe–As–Fe 126 to 127°). Through its 6 As, Fe2 shares edges with 2 Fe, and corners with 8 Cr. Through its 6 As, Fe3 shares edges with 2 Fe, and corners with 4 Cr and 4 Fe (Fe–As–Fe 126 to 127°).", "The formation energy is relative to antiferromagnetic bcc Cr, ferromagnetic bcc Fe and black As (not its usual form).", "In its magnetic order, a distortion shifts atoms by up to 0.01 Å, which is averaged out in the structure that is given.", "It has no gap, as the valence and conduction bands overlap, by at least 0.26 eV."]}, "run_times": {"relaxation_and_ground_state": ["The learned potential PET-OMat, first guess at the structure, which DFT may not use (18 atoms): 7 s on 4 vCPUs (Intel Xeon).", "r²SCAN single point, 41 runs (spin-polarised): from 26 s (18 atoms, 32 k-points) to 10 min (18 atoms, 168 k-points, light settings) on 4 vCPUs, summing to 1.8 h.", "r²SCAN single point, 33 runs: from 16 s (18 atoms, 168 k-points, spin-polarised, light settings) to 2.2 min (36 atoms, 84 k-points, spin-polarised, light settings) on 16 vCPUs, summing to 29 min.", "r²SCAN single point, 2 runs (36 atoms, spin-polarised, light settings): 5 s (84 k-points) and 5 s (80 k-points) on one H100 GPU.", "r²SCAN relaxation, 9 runs (spin-polarised): from 28 s (18 atoms, 132 k-points, 7 steps) to 5.0 min (36 atoms, 80 k-points, 7 steps) on 16 vCPUs (AMD EPYC), summing to 20 min.", "r²SCAN relaxation (18 atoms, 112 k-points, spin-polarised, 9 steps): 4.0 min on 4 vCPUs (AMD EPYC 9R45).", "r²SCAN single point, with its SCF unconverged, 3 runs (18 atoms, spin-polarised, light settings): from 5.9 min to 11 min (both of those: 168 k-points) on 4 vCPUs (AMD EPYC), summing to 28 min.", "r²SCAN single point, 3 runs (18 atoms, spin-polarised, light settings): from 8.2 min (160 k-points) to 12 min (168 k-points) on 16 vCPUs (AMD EPYC), summing to 29 min.", "r²SCAN single point (18 atoms, 308 k-points, spin-polarised): 18 s on one H100 GPU.", "r²SCAN relaxation (18 atoms, 132 k-points, spin-polarised, 6 steps): 4.1 min on 16 vCPUs (AMD EPYC).", "r²SCAN single point with band energies, 3 runs (36 atoms, 180 k-points, spin-polarised): from 78 s (bands at 30 k-points) to 4.6 min (bands at 238 k-points) on 16 vCPUs (AMD EPYC), summing to 8.9 min.", "Together these used 34 vCPU-hours and 28 s of an H100."]}}